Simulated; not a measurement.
{"property": "core-level binding energies and their shifts (XPS)", "surface": "bare Ta(110)", "species": "AlCl3 (aluminium trichloride), after a reaction on the surface. It is split into Al (bonded to the surface's Ta) and 3 × Cl (bonded to the surface's Ta). Within the adsorbate 3 Al–Cl bonds opened.", "structure_from": "r²SCAN+rVV10 in our DFT code relaxed it, after a search with a learned potential. That search was for the whole adsorbate and met this product on the way, so other products may lie lower, and the barrier to it wasn't calculated. In that functional it lies at -5.09 eV from the clean slab and the free adsorbate.", "series": ["Core levels of the products of the adsorption of the methylaluminium chlorides on bare Ta(110), changing the number of Cl", "Core levels of the products of the adsorption of compounds of Al on bare Ta(110), changing the ligands", "Core levels of the products of the adsorption of AlCl3 on the close-packed faces of bare metals, changing the metal"], "slab": "The slab was cut from the bulk crystal, with 4 atomic layers. The lowest 2 are held at the bulk's places. Here its cell has 64 Ta, Al and 3 Cl in all, on 1.23 nm², which makes 0.81 of the added species per nm².", "definition": "A binding energy is the energy that takes one electron out of that atom's core shell, with the other electrons relaxed and the nuclei held, as in the main line of an X-ray photoelectron spectrum (XPS). It counts from the Fermi level. For a shift from a gas, the clean face's work function is added. A shift is this line less the other, so that a positive one is a higher binding energy. Its initial-state part is the change in the depth of the shell's Kohn–Sham level without a hole, and its final-state part is the rest, which is negative where the hole is better screened. Satellites, multiplets and vibrations are left out.", "method": "Plane-wave PAW DFT in VASP 6.6.1, in r²SCAN, RPBE and PBEsol, all on that one structure, with a cutoff of 450 eV, real-space projectors, Gaussian smearing of 0.15 eV, a shifted 3×3 mesh, and the Coulomb kernel cut off across the vacuum. The PAW files are Ta_pv, Al_GW and Cl_GW. Each energy is the difference of two self-consistent total energies, with and without the hole (ΔSCF). The hole is spherical and has no spin, and the rest of the core is frozen. The runs have no spin. The electron goes to the Fermi level. Our own classical correction, for a charge and its mirror image with the calculated dipole, takes out the repulsion of the hole's periodic images. Charges are Bader's, from critic2, and count the hole's own. They're only a rough guide to a shift, since a hole makes its atom's basin swell, and the border between two atoms of one element moves easily. So a species' gain of Bader electrons overstates what the hole draws from the slab, most of all where its atom is bonded to the surface. A bond here is a distance within about 0.4 Å of the sum of two covalent radii.", "scale": "The calculation gives only differences, so each functional is made to match one measured line of each element, which no shift depends on: Al 2p3/2 at 72.7 eV from the Fermi level in aluminium (as given by Preobrajenski et al., 2021); Cl 2p3/2 at 207.39 eV in HCl gas (as given by Beach, 1985); Ta 4f7/2 at 21.6 eV from the Fermi level in tantalum (as given by the X-Ray Data Booklet).", "known_errors": "Our lab check was on faces of metals, clean and with atoms or small molecules. r²SCAN missed 19 measured shifts of the substrate's own top atoms by 0.07 eV on average, or 20% of their mean size (RPBE by 0.06 eV and PBEsol by 0.06 eV), and by 0.1 at most, and had the right sign in 15 of the 15 of 0.2 eV or more. It missed 34 binding energies by 0.20 eV on average, or 0.05% (RPBE by 0.26 eV and PBEsol by 0.27 eV), and by 0.7 at most. In a change of those from one species or surface to another it missed by 0.29 eV, or 23% of the changes' mean size. That met our own marks. It had no case like this one, with such a species on this sort of substrate, so these values' errors may be larger. The scale of Al is set in a metallic crystal, and carries over to other materials less well. On such scales r²SCAN's binding energies of gases were off from measurements by -0.1 to +0.1 eV for Sn, -1.2 to -0.3 eV for Ti, -1.1 to -0.3 eV for Cr, +0.3 to +0.4 eV for Fe and +0.2 to +0.9 eV for Co (at most 0.3%), and no other element was tested. A distance between such a line and another element's has that error too, and shifts between like compounds should be surer. On the molecules by which we chose the PAW files, r²SCAN's shifts differed on average from those of all-electron PySCF, whose whole core relaxes, by 0.15 eV for Al (6%; 6 molecules; 0.09 eV in the final-state part alone), 0.09 eV for Cl (3%; 7 molecules; 0.03 eV in the final-state part alone) and 0.19 eV for Ta (6%; 3 molecules; 0.07 eV in the final-state part alone). In tests on Al, Cu or Ru, a line moved by 0.02 eV on average and 0.07 at most with the holes twice as far apart, at the same coverage (6 holes, in PBEsol); by 0.01 eV on average and 0.02 at most with a finer k-mesh (6 holes, in PBEsol); by 0.04 eV on average and 0.14 at most with a cutoff of 600 eV and exact projectors (6 holes, in r²SCAN). At the top of a tall species the holes' distance moved one by 0.11 eV. No thicker slab of a metal was tested. No shift of a surface species from a free molecule was checked against measurements, and such a one also has the error of the face's vacuum level. The lines are for this coverage, and include the field of the species in the other cells. In three PBEsol tests outside metals, a quarter of the coverage moved a line by 0.14 to 0.37 eV, or 14 to 27% of the species' change to the vacuum level. A line also depends on its structure: bonds 0.02 Å shorter moved one molecule's Hf 4f by 0.22 eV.", "substrate": {"about": "Its own lines are of a hole in a supercell of 64 atoms of the bulk crystal, at the slab's calculated lattice. The scales' crystals have lattices of their own, so even a pure metal's line can differ a little from the one that sets its scale.", "binding_energy_eV": {"Ta 4f7/2": {"r²SCAN": 21.57, "RPBE": 21.57, "PBEsol": 21.57}}, "clean_face's_work_function_eV": {"r²SCAN": 4.89, "RPBE": 4.66, "PBEsol": 4.88}, "work_function_with_the_species_in_r²SCAN_eV": 4.4}, "lines": [{"line": "Al 2p3/2", "atom": "Al1", "which_is": "Al, bonded to 4 Ta of the surface", "atoms_like_it_with_itself": 1, "bond_lengths_ang": {"surface Ta": [2.62, 2.62, 2.75, 3.03]}, "height_over_the_clean_face's_outermost_heavy_atom_ang": 1.9, "binding_energy_eV": {"r²SCAN": 71.65, "RPBE": 71.79, "PBEsol": 71.93}, "shifts": [{"from": "free AlCl3's Al bonded to 3 Cl", "eV": {"r²SCAN": -6.1, "RPBE": -5.94, "PBEsol": -5.6}, "initial-state_part_in_r²SCAN_eV": -1.9, "final-state_part_in_r²SCAN_eV": -4.2}], "in_r²SCAN": {"bader_charge_without_and_with_the_hole_e": [0.2, -0.7], "species'_gain_of_bader_electrons_with_the_hole": 1.87, "correction_for_the_hole's_images_already_included_eV": 0.0}}, {"line": "Cl 2p3/2", "atom": "Cl2", "which_is": "Cl, bonded to 3 Ta of the surface", "atoms_like_it_with_itself": 2, "bond_lengths_ang": {"surface Ta": [2.52, 2.57, 2.63]}, "height_over_the_clean_face's_outermost_heavy_atom_ang": 1.9, "binding_energy_eV": {"r²SCAN": 199.51, "RPBE": 199.55, "PBEsol": 199.58}, "shifts": [{"from": "free AlCl3's Cl bonded to Al", "eV": {"r²SCAN": -2.03, "RPBE": -2.14, "PBEsol": -1.98}, "initial-state_part_in_r²SCAN_eV": 1.25, "final-state_part_in_r²SCAN_eV": -3.28}], "in_r²SCAN": {"bader_charge_without_and_with_the_hole_e": [-0.72, -0.16], "species'_gain_of_bader_electrons_with_the_hole": 0.52, "correction_for_the_hole's_images_already_included_eV": 0.0}}, {"line": "Cl 2p3/2", "atom": "Cl3", "which_is": "Cl, bonded to 3 Ta of the surface", "atoms_like_it_with_itself": 1, "bond_lengths_ang": {"surface Ta": [2.52, 2.52, 2.72]}, "height_over_the_clean_face's_outermost_heavy_atom_ang": 1.8, "binding_energy_eV": {"r²SCAN": 199.92, "RPBE": 199.91, "PBEsol": 199.93}, "shifts": [{"from": "free AlCl3's Cl bonded to Al", "eV": {"r²SCAN": -1.62, "RPBE": -1.77, "PBEsol": -1.63}, "initial-state_part_in_r²SCAN_eV": 1.68, "final-state_part_in_r²SCAN_eV": -3.3}], "in_r²SCAN": {"bader_charge_without_and_with_the_hole_e": [-0.73, -0.18], "species'_gain_of_bader_electrons_with_the_hole": 0.49, "correction_for_the_hole's_images_already_included_eV": 0.0}}, {"line": "Ta 4f7/2", "atom": "Ta4", "which_is": "surface Ta bonded to 10 Ta, and to 2 Cl and Al of the species", "atoms_like_it_with_itself": 1, "bond_lengths_ang": {"Ta": "2.87 to 3.44", "species Cl": [2.63, 2.63], "species Al": [3.03]}, "height_over_the_clean_face's_outermost_heavy_atom_ang": 0.2, "binding_energy_eV": {"r²SCAN": 22.42, "RPBE": 22.37, "PBEsol": 22.37}, "shifts": [{"from": "the substrate's own line", "eV": {"r²SCAN": 0.85, "RPBE": 0.8, "PBEsol": 0.8}, "initial-state_part_in_r²SCAN_eV": 0.97, "final-state_part_in_r²SCAN_eV": -0.12}], "in_r²SCAN": {"bader_charge_without_and_with_the_hole_e": [0.38, -0.34], "correction_for_the_hole's_images_already_included_eV": 0.0}}, {"line": "Ta 4f7/2", "atom": "Ta5", "which_is": "surface Ta bonded to 10 Ta, and to Cl and Al of the species", "atoms_like_it_with_itself": 1, "bond_lengths_ang": {"Ta": "2.85 to 3.31", "species Cl": [2.72], "species Al": [2.75]}, "height_over_the_clean_face's_outermost_heavy_atom_ang": 0.1, "binding_energy_eV": {"r²SCAN": 22.15, "RPBE": 22.1, "PBEsol": 22.1}, "shifts": [{"from": "the substrate's own line", "eV": {"r²SCAN": 0.58, "RPBE": 0.54, "PBEsol": 0.54}, "initial-state_part_in_r²SCAN_eV": 0.66, "final-state_part_in_r²SCAN_eV": -0.08}], "in_r²SCAN": {"bader_charge_without_and_with_the_hole_e": [0.09, -0.72], "correction_for_the_hole's_images_already_included_eV": 0.0}}, {"line": "Ta 4f7/2", "atom": "Ta6", "which_is": "surface Ta bonded to 10 Ta, and to Al of the species", "atoms_like_it_with_itself": 2, "bond_lengths_ang": {"Ta": "2.73 to 3.48", "species Al": [2.62]}, "height_over_the_clean_face's_outermost_heavy_atom_ang": 0.0, "binding_energy_eV": {"r²SCAN": 21.68, "RPBE": 21.67, "PBEsol": 21.67}, "shifts": [{"from": "the substrate's own line", "eV": {"r²SCAN": 0.11, "RPBE": 0.1, "PBEsol": 0.1}, "initial-state_part_in_r²SCAN_eV": 0.17, "final-state_part_in_r²SCAN_eV": -0.06}], "in_r²SCAN": {"bader_charge_without_and_with_the_hole_e": [-0.2, -1.03], "correction_for_the_hole's_images_already_included_eV": 0.0}}, {"line": "Ta 4f7/2", "atom": "Ta7", "which_is": "surface Ta bonded to 10 Ta, and to Cl of the species", "atoms_like_it_with_itself": 6, "bond_lengths_ang": {"Ta": "2.73 to 3.35", "species Cl": [2.52]}, "height_over_the_clean_face's_outermost_heavy_atom_ang": 0.0, "binding_energy_eV": {"r²SCAN": 22.03, "RPBE": 22.0, "PBEsol": 22.0}, "shifts": [{"from": "the substrate's own line", "eV": {"r²SCAN": 0.47, "RPBE": 0.43, "PBEsol": 0.43}, "initial-state_part_in_r²SCAN_eV": 0.58, "final-state_part_in_r²SCAN_eV": -0.11}], "in_r²SCAN": {"bader_charge_without_and_with_the_hole_e": [0.18, -0.53], "range_of_the_like_atoms'_initial-state_shifts_from_this_one_eV": [-0.01, 0.05], "correction_for_the_hole's_images_already_included_eV": 0.0}}], "agreement_of_the_functionals": {"shifts_whose_sign_they_agree_on": 6, "shifts_whose_sign_they_disagree_on": 0, "other_shifts_within_0.1_eV_of_zero_in_one_or_more": 1, "their_mean_span": "0.13 eV, or 8% of the shifts' mean size"}, "clean_face's_top_atoms'_binding_energies_in_r²SCAN_eV": ["Ta bonded to 10 Ta, 0.0 Å deep: 21.91", "Ta bonded to 14 Ta, 2.2 Å deep: 21.58"], "structure": {"about": "In Å, with z along the outward normal. The atoms with lines are numbered, and the rest of the species and the slab's nearest atoms follow.", "cell_ang": [[11.41, 0.0, 0.0], [-3.803, 10.757, 0.0], [0.0, 0.0, 19.0]], "atoms": ["Al1 0.00 0.00 0.00", "Cl2 -3.80 0.55 0.01", "Cl3 3.43 -2.42 -0.10", "Ta4 -2.04 1.44 -1.72", "Ta5 1.70 -1.20 -1.80", "Ta6 -1.19 -1.29 -1.95", "Ta7 -3.17 4.29 -1.90", "Cl -1.78 3.40 0.01", "Ta 2.59 -3.98 -1.90", "Ta 4.61 -1.12 -1.90", "Ta -5.10 1.56 -1.90", "Ta -0.19 4.21 -1.84", "Ta -4.03 -1.22 -1.84", "Ta 0.82 1.55 -1.95", "Ta -2.14 -2.56 -4.17", "Ta -4.04 6.88 -1.90", "Ta -0.22 0.16 -4.13", "Ta -2.13 5.52 -4.18", "Ta -5.97 4.22 -1.91", "Ta -4.04 2.86 -4.14", "Ta 0.74 -2.53 -4.14", "Ta 2.64 0.14 -4.14", "Ta -1.17 2.83 -4.09", "Ta -3.06 0.16 -4.09", "Ta 5.53 -3.91 -1.90", "Ta -4.98 5.53 -4.17", "Ta -3.10 -3.89 -1.90", "Ta 3.59 -2.54 -4.12", "Ta 3.58 1.51 -1.90"]}, "run_times": ["the ground state of a slab in VASP, in PBEsol and then RPBE and then r²SCAN (68 atoms): 1,526 s on 16 vCPUs (AMD EPYC).", "a core hole of a slab in VASP, in PBEsol and then RPBE and then r²SCAN, 7 runs (68 atoms): 1,508 to 3,863 s each on 16 vCPUs (AMD EPYC, Intel Xeon)."]}